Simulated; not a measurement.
{"formula": "SmPd2Al3", "space_group": "P6/mmm", "property": "the elastic constants, and the bulk, shear and Young's moduli, in a hybrid", "method": {"name": "small strains in a hybrid, starting from the crystal as relaxed in PBE0", "program": "dft", "run_in": "PBE0", "as_run": ["The DFT code strained the relaxed crystal in PBE0. Its stresses are corrected for a coarse k-mesh by runs of r²SCAN. r²SCAN has next to no gap there, so a second coarse mesh checks that correction. With unscreened exchange a metal's shear constants may be further off."], "in_general": "The crystal is strained slightly along each independent direction, in the hybrid that relaxed it and its own magnetic order. Each cell's atoms are relaxed on a coarse k-mesh, and r²SCAN's change of stress on a fine one corrects for that, except in a magnetic or correlated insulator, or where a strain nearly closes r²SCAN's gap. The moduli are Hill's means at 0 K. The DFT code relaxes the crystal and each strained cell's atoms, and gives the stresses. Our own scripts combine them and fit the constants.", "caveats": ["Those differ slightly, which adds to the error of any difference between the runs, and can by itself fail a check.", "Our PAW files hold the 4f electrons of Sm in the core, as those of a trivalent ion, so its 4f moments and levels are left out unless a method treats that shell by name."]}, "caution": "Some of these results are doubtful; see the notes after them.", "structure": {"cell": {"a": 5.427, "c": 4.19}, "sites": [["Sm", "1a", 0, 0, 0], ["Pd", "2c", "1/3", "2/3", 0], ["Al", "3g", 0.5, 0, 0.5]], "relaxed_in": "PBE0", "starting_structure": "a measured one from the Crystallography Open Database"}, "values": {"bulk_modulus_in_GPa": 119, "shear_modulus_in_GPa": 69, "Young's_modulus_in_GPa": 173}, "notes_on_the_results": {"notes": ["The DFT code strained the relaxed crystal in PBE0. Its stresses are corrected for a coarse k-mesh by runs of r²SCAN. r²SCAN has next to no gap there, so a second coarse mesh checks that correction. With unscreened exchange a metal's shear constants may be further off.", "Elastic constants in GPa (atoms relaxed under strains of about 2%, x along a and y in the plane of a and b): C₁₁ = 193, C₁₂ = 66.9, C₁₃ = 79.0, C₃₃ = 244, C₄₄ = 74.0.", "A polycrystal, by Hill's mean: bulk modulus 119 GPa, shear modulus 68.9 GPa, Young's modulus 173 GPa, Poisson's ratio 0.26.", "With 189 k-points on the coarse mesh in place of 150, the bulk and shear moduli are 119 and 67.0 GPa, and single strains' stiffnesses move by up to 6%.", "Held at PBE0's lattice and not its own, and with its atoms relaxed, r²SCAN gives a bulk modulus of 121 GPa and a shear modulus of 65.4 GPa."], "on_the_method": {"caveats": ["With 189 k-points on the coarse mesh in place of 150, the bulk and shear moduli are 119 and 67.0 GPa, and single strains' stiffnesses move by up to 6%."]}}, "run_times": {"this_calculation": ["r²SCAN relaxation in a fixed cell for the elastic constants, 5 runs (6 atoms, 2,704 k-points): from 6 s (1 step) to 70 s (3 steps) on 16 vCPUs, summing to 2.1 min.", "PBE0 relaxation in a fixed cell for the elastic constants, 4 runs (6 atoms, 150 k-points): from 16 s (1 step) to 1.8 min (3 steps) on 16 vCPUs, summing to 4.0 min.", "r²SCAN single point for the elastic constants, 8 runs (6 atoms): from 5 s (150 k-points) to 7 s (189 k-points) on 4 vCPUs (AMD EPYC), summing to 46 s.", "r²SCAN single point for the elastic constants, 2 runs (6 atoms, 2,704 k-points): 15 s each on 4 vCPUs (AMD EPYC).", "r²SCAN single point for the elastic constants, 2 runs (6 atoms, 2,704 k-points): 15 to 23 s each on 16 vCPUs (AMD EPYC).", "PBE0 single point for the elastic constants, 4 runs (6 atoms, 189 k-points): 21 to 90 s each on 16 vCPUs, summing to 3.4 min.", "Together these used 2.8 vCPU-hours."]}}